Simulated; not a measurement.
{"title": "Co-reactant's ligand exchange, on α-cristobalite SiO₂(101) with 4.9 single silanols per nm²: first MoCl₅ binds at O–H and loses Cl as HCl; and in this step H₂O₂ replaces the grafted group's Cl with OOH, releasing HCl", "sort": "co-reactant's ligand exchange", "process": "Steps of this sort occur in a co-reactant's half-cycle of atomic layer deposition. These molecules and this surface are one of many combinations that were calculated for comparison, and need not be a working process.", "equation": "O–MoCl₄* + H₂O₂ → O–MoCl₃(OOH)* + HCl", "notation": "A star marks what is bound to the surface. The atoms before a grafted atom count the surface's hydrogens that its ligands have taken, and it may be bonded to more.", "surface": "α-cristobalite SiO₂(101) with 4.9 single silanols per nm², carrying the product of O–H* + MoCl₅ → O–MoCl₄* + HCl. Its Mo atom is bonded to one O of the face's own", "molecules": ["MoCl₅, molybdenum pentachloride", "H₂O₂, hydrogen peroxide", "HCl, hydrogen chloride"], "series": [{"series": "on α-cristobalite SiO₂(101) with 4.9 single silanols per nm²: first MCl₅ binds at O–H and loses Cl as HCl; and in this step H₂O₂ replaces the grafted group's Cl with OOH, releasing HCl", "what_changes": "the central atom M", "here": "Mo"}, {"series": "on α-cristobalite SiO₂(101) with 4.9 single silanols per nm²: first a precursor of Mo binds at O–H and loses Cl as HCl; and in this step H₂O₂ replaces the grafted group's Cl with OOH, releasing HCl", "what_changes": "the rest of the precursor", "here": "MoCl₅"}, {"series": "on α-cristobalite SiO₂(101) with 4.9 single silanols per nm²: first MoCl₅ binds at O–H and loses Cl as HCl; and in this step HY replaces the grafted group's Cl with Y, releasing HCl", "what_changes": "the molecule HY", "here": "H₂O₂"}], "method": {"slab": "The slab was cut from the bulk crystal, with two sheets of tetrahedra. Its lowest layers are held at the bulk's places, and their cut bonds are capped with H. Its top was annealed with the learned potential PET-MAD-S 1.6, and r²SCAN+rVV10 then chose among several forms. The cell has r²SCAN+rVV10's own lattice constants. For this record DFT relaxed all but the 40 held atoms of the slab's 116 (MoSi₃₂H₁₅O₆₄Cl₄), in a periodic cell of 12.86 by 12.86 Å at 99° (1.63 nm²) that is 25 Å high.", "dft": "Plane-wave PAW DFT in our DFT code, with a cutoff of 540 eV (around which the plane waves fade out), the Γ point alone, Gaussian smearing of 0.01 eV and a dipole correction. Each gas is one molecule in a box, at the same cutoff. Structures were converged on r²SCAN+rVV10's own forces, to 0.03 eV/Å unless a doubt says otherwise, by our optimiser, in which a learned potential only chooses the next point. Each energy is then a single point with a search for lower electronic states, magnetic ones included. The values in HSE06-D3(BJ), rev-vdW-DF2 and RPBE are such single points on r²SCAN+rVV10's structures, and not those methods' own minima or saddles. RPBE has no dispersion term, so can put a state that dispersion binds, as it does a large adsorbed molecule, far too high.", "search": "Paths were searched with the potential PET-MAD (PET-MAD-S 1.6, learned from r²SCAN without spin), with D3(BJ) added. From 12 choices of reacting atoms it relaxed 273 poses with the bonds half made, tried to climb from 37 of them to saddles, and drove the bonds from 20 other starts, and found 45 paths, repeats included. The choices were of these sorts: at the grafted Mo, with the molecule's hydrogen going straight to the Cl; at the grafted Mo, with the molecule's proton passed on by an OH bonded to one Si. A second learned potential made 181 further searches for saddles and relaxed 200 poses of the adsorbed gas. The path that is given began as the second potential's proposal. 9 of the lowest paths were then tried in DFT. The record gives one that runs downhill from the gas if there is one, and otherwise the lowest, preferring those without side reactions. Each saddle has a negative curvature in DFT, and was followed down on both sides. A lower path, or another reaction altogether, may exist. Any barrier between the gas and the path's start wasn't searched for in DFT.", "clusters": "A value “on a cluster” is the slab's in HSE06-D3(BJ), plus the named method's less HSE06-D3(BJ)'s on H11Cl4MoO5Si2, which is cut from each structure around the reacting atoms, with H on its 7 cut bonds. A gas is its own cluster. Those runs are our DFT code's, all-electron and scalar-relativistic, with the functionals in x2c-TZVPPall with added diffuse functions, and with no counterpoise correction. CCSD(T) is on restricted Hartree–Fock orbitals, with a frozen core and frozen natural orbitals, in x2c-TZVPPall, and MP2 adds the step to x2c-QZVPPall with diffuse functions, without extrapolating. Whatever the cluster leaves out, such as most of a molecule's binding by dispersion, stays the hybrid's. As a test of the cut, the change from r²SCAN+rVV10 to HSE06-D3(BJ) in the barrier differs by 0.01 eV between cluster and slab, or 2% of that value.", "zero_point_terms": "They are harmonic, from the vibrations of 13 atoms at and around the reacting bonds, with all the others held. Each is for r²SCAN+rVV10's own states, and needn't suit a method whose value is between others.", "warnings": "The optimiser's points go through the program's interface for dynamics, which can warn of a trajectory's energy whenever the search jumps to an unrelated structure. A real change of electronic state at a given structure shows against its single point, and is then listed as a doubt."}, "known_errors": ["This sort of step missed our check against measurements. Against 4 measured apparent activation energies, of silanes with silica's OH and of water with Al–CH₃, with zero-point terms added, r²SCAN+rVV10 was off by 0.27 eV on average (31% of their mean size), and too low in 2. On the same structures the error was 0.26 eV (30%) in HSE06-D3(BJ), 0.28 eV (33%) in rev-vdW-DF2, 0.48 eV (56%) in RPBE. Of 5 differences over 0.3 eV between those cases, r²SCAN+rVV10 had the right sign in 3, and was off by 0.45 eV (55%) on average. One reference was measured in supercritical CO₂, and one is our slope through two measured rates. No barrier of a metal precursor, or on a nitride, was checked. As a rough test of energies, one molecule's ligand exchanges in r²SCAN+rVV10 released this share of a whole cycle's measured heat, which includes the film's condensation: 72% for Al₂O₃.", "In 97 random steps of this kind, searched with one potential, a second search with twice the tries found a path more than 0.1 eV lower, or one with no barrier, in 16, where barriers averaged 0.9 eV. Three slower ones hadn't ended, and neither search can find a mechanism that wasn't among its routes.", "On our structures, mostly of non-metals, VASP's single points repeated 133 of r²SCAN+rVV10's barriers to 0.008 eV on average (1% of their mean size), and 159 reaction energies to 0.012 eV (1%). A finer k-mesh moved such values by under 0.01 eV on average (under 1%), and by 0.17 eV at most.", "Energies are electronic ones, extrapolated to no smearing, with no zero-point, thermal or entropy terms and no spin–orbit coupling. They hold for this slab and coverage, and the slab's size wasn't varied for this case."], "doubts": ["Some of these results are doubtful; see the notes after them."], "reacting_bonds": {"site_and_mechanism": "at the grafted Mo, with the molecule's proton passed on by an OH bonded to one Si", "bonds_to_form": ["Mo112–O117", "H119–O106", "H109–Cl113"], "bonds_to_break": ["O117–H119", "O106–H109"], "bonds_free_to_break_or_stay": ["Mo112–Cl113"]}, "outcome": "One saddle was found on the path. The path's largest rise is from intermediate 1 to the products apart.", "values": [{"quantity": "barrier", "definition": "The energy of the saddle less that of intermediate 1.", "eV": {"r²SCAN+rVV10": 0.85, "CCSD(T) on a cluster": 0.98, "HSE06-D3(BJ)": 0.96, "rev-vdW-DF2": 0.78, "RPBE": 0.72, "ωB97M-V on a cluster": 0.97}, "agreement": "The slab's 3 methods with dispersion span 0.18 eV, or 21% of r²SCAN+rVV10's value.", "zero_point_term_to_add_eV": {"r²SCAN+rVV10": -0.14}}, {"quantity": "saddle's energy from the gas", "definition": "The energy of the saddle less that of the reactants apart. It's negative where the saddle lies below the gas's level.", "eV": {"r²SCAN+rVV10": -0.3, "CCSD(T) on a cluster": -0.04, "HSE06-D3(BJ)": 0.03, "rev-vdW-DF2": -0.23, "RPBE": 0.5, "ωB97M-V on a cluster": -0.01}, "agreement": "The slab's 3 methods with dispersion lie on both sides of zero, and span 0.33 eV, or 110% of r²SCAN+rVV10's value. RPBE, without dispersion, has the opposite sign to r²SCAN+rVV10.", "zero_point_term_to_add_eV": {"r²SCAN+rVV10": -0.04}}, {"quantity": "reverse barrier, with further reactions", "definition": "The energy of the saddle less that of the path's end. It isn't that of the equation as written, since other bonds have changed too (in the path's end, O105–H109 formed, and H109–Cl113 parted).", "eV": {"r²SCAN+rVV10": 0.29, "CCSD(T) on a cluster": 0.16, "HSE06-D3(BJ)": 0.28, "rev-vdW-DF2": 0.27, "RPBE": 0.16, "ωB97M-V on a cluster": 0.18}, "agreement": "The slab's 3 methods with dispersion span 0.02 eV, or 7% of r²SCAN+rVV10's value.", "zero_point_term_to_add_eV": {"r²SCAN+rVV10": -0.02}}, {"quantity": "largest rise", "definition": "Each method's own largest rise from one state to a later one, between the reactants and the products, among the states that it calculated. In r²SCAN+rVV10 it's from intermediate 1 to the products apart.", "eV": {"r²SCAN+rVV10": 1.11, "CCSD(T) on a cluster": 1.13, "HSE06-D3(BJ)": 1.11, "rev-vdW-DF2": 0.94, "RPBE": 0.72, "ωB97M-V on a cluster": 1.17}, "agreement": "The slab's 3 methods with dispersion span 0.17 eV, or 15% of r²SCAN+rVV10's value.", "zero_point_term_to_add_eV": {"r²SCAN+rVV10": -0.18}}, {"quantity": "adsorption energy", "definition": "The energy of intermediate 1 less that of the reactants apart. It's negative where the gas binds, before it reacts. Only places near the reacting sites were searched.", "eV": {"r²SCAN+rVV10": -1.15, "CCSD(T) on a cluster": -1.02, "HSE06-D3(BJ)": -0.94, "rev-vdW-DF2": -1.0, "RPBE": -0.22, "ωB97M-V on a cluster": -0.98}, "agreement": "The slab's 3 methods with dispersion agree on the sign, and span 0.21 eV, or 18% of r²SCAN+rVV10's value. RPBE, without dispersion, has the same sign as r²SCAN+rVV10.", "zero_point_term_to_add_eV": {"r²SCAN+rVV10": 0.1}}, {"quantity": "reaction energy", "definition": "The energy of the products apart less that of the reactants apart. It's negative where the step releases energy. The surface after was relaxed from this path's end, and may not be in its lowest form.", "eV": {"r²SCAN+rVV10": -0.05, "CCSD(T) on a cluster": 0.11, "HSE06-D3(BJ)": 0.17, "rev-vdW-DF2": -0.06, "RPBE": 0.08, "ωB97M-V on a cluster": 0.19}, "agreement": "The slab's 3 methods with dispersion disagree on the sign, and span 0.23 eV. RPBE, without dispersion, has the opposite sign to r²SCAN+rVV10. CCSD(T) on a cluster has the opposite sign to r²SCAN+rVV10. ωB97M-V on a cluster has the opposite sign to r²SCAN+rVV10.", "zero_point_term_to_add_eV": {"r²SCAN+rVV10": -0.08}}, {"quantity": "reaction energy to the lowest product found", "definition": "The same equation's energy, to the lowest product of a separate search over sites and conformers, which a learned potential proposed and DFT relaxed. No path to that product was calculated. This case's series take this value. Its route or site, before it relaxed: at the grafted Mo, with the molecule's proton passed on by an OH bonded to one Si. In it O97 is bonded to H119 and Si73; Mo112 is bonded to O98, O117, O118, Cl116, Cl114 and Cl113; O117 is bonded to O118 and Mo112; H119 is bonded to O97.", "eV": {"r²SCAN+rVV10": -0.43, "HSE06-D3(BJ)": -0.21, "rev-vdW-DF2": -0.37, "RPBE": -0.05}, "agreement": "The slab's 3 methods with dispersion agree on the sign, and span 0.22 eV, or 51% of r²SCAN+rVV10's value. RPBE, without dispersion, has the same sign as r²SCAN+rVV10."}, {"quantity": "reaction energy before anything leaves, with further reactions", "definition": "The energy of the path's end less that of the reactants apart. It isn't that of the equation as written, since other bonds have changed too (in the path's end, O105–H109 formed, and H109–Cl113 parted).", "eV": {"r²SCAN+rVV10": -0.59, "CCSD(T) on a cluster": -0.2, "HSE06-D3(BJ)": -0.25, "rev-vdW-DF2": -0.49, "RPBE": 0.34, "ωB97M-V on a cluster": -0.18}, "agreement": "The slab's 3 methods with dispersion agree on the sign, and span 0.34 eV, or 58% of r²SCAN+rVV10's value. RPBE, without dispersion, has the opposite sign to r²SCAN+rVV10.", "zero_point_term_to_add_eV": {"r²SCAN+rVV10": -0.02}}, {"quantity": "desorption energy of what leaves, with further reactions", "definition": "The energy of the products apart less that of the path's end. It includes the surface's relaxation afterwards, and no barrier to it was searched for. It isn't that of the equation as written, since other bonds have changed too (in the path's end, O105–H109 formed, and H109–Cl113 parted).", "eV": {"r²SCAN+rVV10": 0.54, "CCSD(T) on a cluster": 0.32, "HSE06-D3(BJ)": 0.42, "rev-vdW-DF2": 0.43, "RPBE": -0.26, "ωB97M-V on a cluster": 0.37}, "agreement": "The slab's 3 methods with dispersion agree on the sign, and span 0.12 eV, or 22% of r²SCAN+rVV10's value. RPBE, without dispersion, has the opposite sign to r²SCAN+rVV10.", "zero_point_term_to_add_eV": {"r²SCAN+rVV10": -0.05}}], "rate_constants": {"about": "log₁₀ of rates in s⁻¹ over one saddle at one site, by harmonic transition-state theory. Each takes its method's energies, and r²SCAN+rVV10's quantum vibrations of the atoms that the zero-point terms cover, with those under 50 cm⁻¹ raised to that. The spread is that of the methods with dispersion. It isn't the whole error, since tunnelling, other paths, anharmonic motion and the other atoms' entropy are left out. None is given where a barrier is too low for the theory, or from a molecule that the method binds by under 3kT. They haven't been checked against measurements, and aren't rates of growth or etching.", "tables": [{"of": "From the gas over the saddle. It's for a free site and an ideal gas at 1 Torr, and holds while adsorbed molecules mostly desorb again. None is given where they would mostly fill the site. The products lie above this saddle, so the whole step can be far slower.", "rates": [{"celsius": 100, "log10_per_second": {"r²SCAN+rVV10": null, "CCSD(T) on a cluster": null, "HSE06-D3(BJ)": 1.4, "rev-vdW-DF2": null, "RPBE": -5.1, "ωB97M-V on a cluster": 1.8}}, {"celsius": 200, "log10_per_second": {"r²SCAN+rVV10": 4.9, "CCSD(T) on a cluster": 2.2, "HSE06-D3(BJ)": 1.4, "rev-vdW-DF2": 4.1, "RPBE": -3.7, "ωB97M-V on a cluster": 1.8}, "spread_in_decades": 3.5}, {"celsius": 300, "log10_per_second": {"r²SCAN+rVV10": 4.3, "CCSD(T) on a cluster": 2.1, "HSE06-D3(BJ)": 1.4, "rev-vdW-DF2": 3.7, "RPBE": -2.8, "ωB97M-V on a cluster": 1.7}, "spread_in_decades": 2.9}, {"celsius": 400, "log10_per_second": {"r²SCAN+rVV10": 3.9, "CCSD(T) on a cluster": 2.0, "HSE06-D3(BJ)": 1.5, "rev-vdW-DF2": 3.4, "RPBE": -2.1, "ωB97M-V on a cluster": 1.8}, "spread_in_decades": 2.4}]}, {"of": "From intermediate 1 over the saddle. The molecule can desorb instead, so this doesn't rank gases by how readily they react. The products lie above this saddle, so the whole step can be far slower.", "rates": [{"celsius": 100, "log10_per_second": {"r²SCAN+rVV10": 3.6, "CCSD(T) on a cluster": 2.0, "HSE06-D3(BJ)": 2.1, "rev-vdW-DF2": 4.7, "RPBE": 5.4, "ωB97M-V on a cluster": 2.0}, "spread_in_decades": 2.7}, {"celsius": 200, "log10_per_second": {"r²SCAN+rVV10": 5.8, "CCSD(T) on a cluster": 4.5, "HSE06-D3(BJ)": 4.6, "rev-vdW-DF2": 6.6, "RPBE": 7.2, "ωB97M-V on a cluster": 4.6}, "spread_in_decades": 2.1}, {"celsius": 300, "log10_per_second": {"r²SCAN+rVV10": 7.2, "CCSD(T) on a cluster": 6.2, "HSE06-D3(BJ)": 6.3, "rev-vdW-DF2": 7.9, "RPBE": null, "ωB97M-V on a cluster": 6.2}, "spread_in_decades": 1.7}, {"celsius": 400, "log10_per_second": {"r²SCAN+rVV10": 8.3, "CCSD(T) on a cluster": 7.3, "HSE06-D3(BJ)": 7.4, "rev-vdW-DF2": 8.8, "RPBE": null, "ωB97M-V on a cluster": 7.4}, "spread_in_decades": 1.5}]}]}, "notes": ["Where two minima follow each other on the path, the saddle between them wasn't located. They can differ in conformation or in bonding.", "The first search's path had its top at -0.30 eV from the reactants apart in r²SCAN+rVV10, and a saddle at which none of the step's bonds was clearly changing. So the search was repeated from another seed. That gave a path whose saddles and end reach -0.30 eV, and whose last energy, with any further reactions, is -0.05 eV. It was less sound or not clearly better, so this record gives the first. The first's last energy is -0.05 eV."], "states": {"about": "All of these are r²SCAN+rVV10's, unless a key names another method. An atom's number is its place in the cell, and a bonded neighbour is any atom within about 1.3 times the sum of the covalent radii, which at a saddle can be a mere contact. Energies count from the surface before the step, with any arriving gas far away. An imaginary wavenumber is from DFT's curvature along a direction that the optimiser's model gave, so its size is a lower limit. Stiff vibrations are the harmonic ones above 1300 cm⁻¹, of the atoms around the reacting bonds alone. Atoms' moments are Hirshfeld's. A slab's gap and edges are those of the whole thin slab at its k-points, surface states and underside included, so they aren't the material's own. Where a molecule has no bound empty level, its LUMO is a state of its box. The dipole is the whole cell's, and is positive where its positive end is on top.", "in_order": [{"state": "the surface before the step", "is": "a minimum", "lengths_Å": {"H109–Cl113": 2.28, "O106–H109": 0.97, "Mo112–Cl113": 2.39}, "stiff_vibrations_per_cm": [3667], "bonded_neighbours_Å": {"O106": "H109 0.97, Si82 1.62", "H109": "O106 0.97", "Mo112": "O98 1.79, Cl115 2.25, Cl116 2.25, Cl114 2.29, Cl113 2.39", "Cl113": "Mo112 2.39"}, "bader_charges_e": {"O106": -1.47, "H109": 0.62, "Mo112": 2.23, "Cl113": -0.56}, "moments_muB": {"cell": 1.0, "Mo112": 0.78}, "gap_eV": {"r²SCAN+rVV10": 0.9, "HSE06-D3(BJ)": 2.12}, "band_edges_from_the_vacuum_eV": {"r²SCAN+rVV10": {"highest_filled": -6.77, "lowest_empty": -5.87}, "HSE06-D3(BJ)": {"highest_filled": -7.68, "lowest_empty": -5.55}}, "dipole_e_Å": -0.21}, {"state": "the arriving gas", "is": "a molecule of H₂O₂", "lengths_Å": {"O117–H119": 0.97}, "stiff_vibrations_per_cm": [1332, 1444, 3758, 3761], "bonded_neighbours_Å": {"O117": "H119 0.97, O118 1.45", "H119": "O117 0.97"}, "bader_charges_e": {"O117": -0.57, "H119": 0.57}, "homo_lumo_gap_eV": {"r²SCAN+rVV10": 5.92, "HSE06-D3(BJ)": 7.33}}, {"state": "the path's start", "is": "a minimum", "energy_eV": -1.12, "lengths_Å": {"Mo112–O117": 2.24, "H119–O106": 1.67, "H109–Cl113": 2.33, "O117–H119": 1.0, "O106–H109": 0.97, "Mo112–Cl113": 2.43}}, {"state": "intermediate 1", "is": "a minimum", "energy_eV": -1.15, "lengths_Å": {"Mo112–O117": 2.24, "H119–O106": 1.65, "H109–Cl113": 2.32, "O117–H119": 1.0, "O106–H109": 0.97, "Mo112–Cl113": 2.43}, "stiff_vibrations_per_cm": [1467, 1523, 3069, 3454, 3625], "bonded_neighbours_Å": {"O106": "H109 0.97, Si82 1.64", "H109": "O106 0.97", "Mo112": "O98 1.85, O117 2.24, Cl116 2.25, Cl115 2.26, Cl114 2.30, Cl113 2.43", "Cl113": "Mo112 2.43", "O117": "H119 1.00, O118 1.44, Mo112 2.24", "H119": "O117 1.00"}, "bader_charges_e": {"O106": -1.45, "H109": 0.63, "Mo112": 2.3, "Cl113": -0.59, "O117": -0.68, "H119": 0.65}, "moments_muB": {"cell": 1.0, "Mo112": 0.8}, "gap_eV": {"r²SCAN+rVV10": 0.86, "HSE06-D3(BJ)": 2.1}, "dipole_e_Å": -0.36}, {"state": "the saddle", "is": "a saddle", "energy_eV": -0.3, "lengths_Å": {"Mo112–O117": 1.89, "H119–O106": 0.96, "H109–Cl113": 1.29, "O117–H119": 2.21, "O106–H109": 2.68, "Mo112–Cl113": 2.72}, "angles_deg": {"H119–O117–Mo112": 115, "Cl113–Mo112–O117": 85, "O117–H119–O106": 153, "H109–O106–H119": 95, "O106–H109–Cl113": 96, "Mo112–Cl113–H109": 101}, "imaginary_wavenumber_per_cm": 260, "stiff_vibrations_per_cm": [1493, 2824, 3416, 3766], "bonded_neighbours_Å": {"O106": "H119 0.96, Si82 1.61", "H109": "Cl113 1.29", "Mo112": "O98 1.89, O117 1.89, Cl114 2.23, Cl116 2.28, Cl115 2.43, Cl113 2.72", "Cl113": "H109 1.29, Mo112 2.72", "O117": "O118 1.41, Mo112 1.89", "H119": "O106 0.96"}, "bader_charges_e": {"O106": -1.46, "H109": 0.36, "Mo112": 2.3, "Cl113": -0.28, "O117": -0.51, "H119": 0.62}, "moments_muB": {"cell": 1.0, "Mo112": 0.8}, "gap_eV": {"r²SCAN+rVV10": 0.95, "HSE06-D3(BJ)": 2.12}, "dipole_e_Å": -0.23}, {"state": "the path's end", "is": "a minimum", "energy_eV": -0.59, "lengths_Å": {"Mo112–O117": 1.9, "H119–O106": 0.97, "H109–Cl113": 1.63, "O117–H119": 1.92, "O106–H109": 4.25, "Mo112–Cl113": 2.52}, "stiff_vibrations_per_cm": [1305, 1484, 3455, 3672], "bonded_neighbours_Å": {"O106": "H119 0.97, Si82 1.60", "H109": "O105 1.14, Cl113 1.63", "Mo112": "O117 1.90, O98 1.91, Cl116 2.27, Cl114 2.27, Cl115 2.44, Cl113 2.52", "Cl113": "H109 1.63, Mo112 2.52", "O117": "O118 1.42, Mo112 1.90", "H119": "O106 0.97"}, "bader_charges_e": {"O106": -1.48, "H109": 0.59, "Mo112": 2.33, "Cl113": -0.56, "O117": -0.52, "H119": 0.65}, "moments_muB": {"cell": 1.0, "Mo112": 0.81}, "gap_eV": {"r²SCAN+rVV10": 0.9, "HSE06-D3(BJ)": 2.07}, "dipole_e_Å": -0.64, "other_bonds_since_the_reactants": "O105–H109 formed"}, {"state": "the surface after the step", "is": "a minimum", "lengths_Å": {"Mo112–O117": 1.92, "H119–O106": 0.97, "O117–H119": 1.92}, "stiff_vibrations_per_cm": [1524, 3336, 3693], "bonded_neighbours_Å": {"O106": "H119 0.97, Si82 1.61", "Mo112": "O98 1.86, O117 1.92, Cl116 2.22, Cl114 2.23, Cl115 2.36", "O117": "O118 1.40, Mo112 1.92", "H119": "O106 0.97"}, "bader_charges_e": {"O106": -1.46, "Mo112": 2.26, "O117": -0.49, "H119": 0.63}, "moments_muB": {"cell": 1.0, "Mo112": 0.84}, "gap_eV": {"r²SCAN+rVV10": 0.99, "HSE06-D3(BJ)": 2.15}, "band_edges_from_the_vacuum_eV": {"r²SCAN+rVV10": {"highest_filled": -6.18, "lowest_empty": -5.19}, "HSE06-D3(BJ)": {"highest_filled": -7.14, "lowest_empty": -4.98}}, "dipole_e_Å": -0.09}, {"state": "the leaving gas", "is": "a molecule of HCl", "lengths_Å": {"H109–Cl113": 1.28}, "stiff_vibrations_per_cm": [2969], "bonded_neighbours_Å": {"H109": "Cl113 1.28", "Cl113": "H109 1.28"}, "bader_charges_e": {"H109": 0.29, "Cl113": -0.29}, "homo_lumo_gap_eV": {"r²SCAN+rVV10": 7.77, "HSE06-D3(BJ)": 8.29}}]}, "structures": {"about": "Positions in Å of the reacting groups and the atoms that hold them, with the vacuum along +z. The slab is periodic in its plane, so two bonded atoms may be printed a cell apart. The minima and saddles are r²SCAN+rVV10's.", "the path's start": "Si82 3.44 2.74 12.79; O98 3.45 -1.49 13.83; O105 6.99 -1.37 14.12; O106 3.24 2.08 14.27; H109 4.03 1.81 14.76; Mo112 3.20 -1.69 15.66; Cl113 4.89 0.03 15.99; Cl114 1.53 -3.23 15.31; Cl115 4.74 -3.31 16.03; Cl116 2.49 -1.27 17.75; O117 1.81 -0.03 15.06; O118 0.86 0.51 16.00; H119 2.32 0.78 14.76; H120 0.20 0.85 15.35", "the saddle": "Si82 3.44 2.74 12.80; O98 3.49 -1.48 13.79; O105 7.04 -1.04 14.30; O106 3.31 2.10 14.27; H109 5.26 0.39 14.97; Mo112 2.96 -1.78 15.58; Cl113 4.80 0.14 16.15; Cl114 1.39 -3.32 15.22; Cl115 4.78 -3.38 15.64; Cl116 2.94 -1.71 17.86; O117 1.75 -0.33 15.40; O118 0.38 -0.40 15.76; H119 2.59 1.49 14.48; H120 0.04 0.36 15.23", "the path's end": "Si82 3.43 2.72 12.86; O98 3.52 -1.55 13.77; O105 6.94 -1.29 14.17; O106 3.28 2.19 14.37; H109 6.18 -0.86 14.92; Mo112 3.15 -1.71 15.64; Cl113 5.12 -0.15 15.92; Cl114 1.40 -3.11 15.28; Cl115 4.73 -3.57 15.64; Cl116 3.06 -1.74 17.90; O117 2.07 -0.16 15.47; O118 0.71 -0.15 15.88; H119 2.82 1.39 14.63; H120 0.35 0.55 15.28"}, "notes_on_the_results": {"doubts": ["By the path's end, O105–H109 formed, and H109–Cl113 parted too. The equation doesn't show that, and the energies include it.", "Another proposed path, which might be lower, came to nothing in DFT. The path has a hump, at which no saddle was found.", "At the saddle none of the step's own bonds is clearly forming or breaking: each is either well beyond a bond's length or little changed by the unstable mode, in which H109 moves most. So it's either a very loose saddle or that of another motion on the way, such as a group's turning. Values that rest on it are this path's, and a better path may lie lower."]}, "run_times": ["search for the lowest product with the learned potential PET-MAD and D3(BJ), 2 runs (118 to 120 atoms): 513 to 835 s each on 16 vCPUs (AMD EPYC).", "first guesses at the step's saddles with the learned potential PET-MAD and D3(BJ), 3 runs (118 to 120 atoms): 270 to 432 s each on 16 vCPUs (AMD EPYC, Intel Xeon).", "relaxations with a learned potential, and not DFT, 4 runs (116 to 120 atoms): 32 to 50 s each on one shared H100.", "checks of the proposed structures with the learned potential PET-MAD and D3(BJ), 4 runs (118 to 120 atoms): 42 to 276 s each on 8 vCPUs (AMD EPYC, Intel Xeon).", "r²SCAN+rVV10 relaxation in our DFT code, with the learned potential PET-MAD choosing the steps, 22 runs (112 to 120 atoms): 25 to 711 s each on 16 vCPUs (AMD EPYC, AMD EPYC 9755, Intel Xeon, Intel Xeon 6975P-C).", "r²SCAN+rVV10 single point in our DFT code, with a search for lower electronic states, 30 runs (112 to 120 atoms): 40 to 477 s each on 16 vCPUs (AMD EPYC, Intel Xeon, Intel Xeon Platinum 8488C).", "r²SCAN+rVV10 relaxation of a molecule in our DFT code, with the learned potential PET-MAD choosing the steps, 4 runs (2 to 6 atoms): 18 to 64 s each on 8 vCPUs (AMD EPYC, Intel Xeon).", "r²SCAN+rVV10 single point of a molecule in our DFT code, with a search for lower electronic states, 4 runs (2 to 6 atoms): 17 to 55 s each on 8 vCPUs (AMD EPYC, AMD EPYC 9755).", "search for the step's paths with the learned potential PET-MAD and D3(BJ), 2 runs (120 atoms): 5,831 to 10,441 s each on 16 vCPUs (AMD EPYC).", "searches for saddles and their ends with a learned potential, and not DFT, 6 runs (120 atoms): 22 to 332 s each on one shared H100.", "turning groups about their bonds, with no energies, 2 runs: 2 s each on 4 vCPUs (Intel Xeon).", "r²SCAN+rVV10 search for saddles and their ends in our DFT code, with the learned potential PET-MAD choosing the steps, 2 runs (120 atoms): 10,292 to 18,904 s each on 16 vCPUs (AMD EPYC, Intel Xeon).", "rev-vdW-DF2 single point in our DFT code, with a search for lower electronic states, 2 runs (116 to 118 atoms): 61 to 112 s each on 16 vCPUs (AMD EPYC).", "RPBE single point in our DFT code, with a search for lower electronic states, 2 runs (116 to 118 atoms): 74 to 106 s each on 16 vCPUs (AMD EPYC, AMD EPYC 9755).", "HSE06-D3(BJ) single point in our DFT code, with a search for lower electronic states (118 atoms): 340 s on 16 vCPUs (Intel Xeon).", "rev-vdW-DF2 single point of a molecule in our DFT code, with a search for lower electronic states, 3 runs (2 to 4 atoms): 14 to 23 s each on 8 vCPUs (AMD EPYC, AMD EPYC 9755).", "RPBE single point of a molecule in our DFT code, with a search for lower electronic states, 3 runs (2 to 4 atoms): 8 to 21 s each on 8 vCPUs (AMD EPYC, Intel Xeon).", "HSE06-D3(BJ) single point of a molecule in our DFT code, with a search for lower electronic states, 3 runs (2 to 4 atoms): 14 to 30 s each on 8 vCPUs (AMD EPYC, AMD EPYC 9755, Intel Xeon).", "HSE06-D3(BJ) single point in our DFT code, with a search for lower electronic states (116 atoms): 20 s on one H200.", "rev-vdW-DF2 single points on 4 structures in our DFT code, with a search for lower electronic states, 2 runs (120 atoms): 249 to 784 s each on 16 vCPUs (AMD EPYC, Intel Xeon).", "RPBE single points on 4 structures in our DFT code, with a search for lower electronic states, 2 runs (120 atoms): 286 to 297 s each on 16 vCPUs (AMD EPYC 9755, Intel Xeon).", "HSE06-D3(BJ) single points on 4 structures in our DFT code, with a search for lower electronic states (120 atoms): 1,655 s on 16 vCPUs (Intel Xeon).", "r²SCAN+rVV10 force constants by finite differences in our DFT code, 9 runs (116 to 120 atoms): 834 to 2,506 s each on 16 vCPUs (AMD EPYC, Intel Xeon).", "r²SCAN+rVV10 force constants by finite differences in our DFT code, 3 runs (2 to 4 atoms): 54 to 74 s each on 8 vCPUs (AMD EPYC, AMD EPYC 9755, Intel Xeon).", "HSE06-D3(BJ) single points on 4 structures in our DFT code, with a search for lower electronic states (120 atoms): 69 s on one H100.", "single points of a molecule or a capped cluster in HSE06-D3(BJ), ωB97M-V, r²SCAN+rVV10, in a triple-zeta basis, in our DFT code, 7 runs (2 to 23 atoms): 4 to 192 s each on 8 vCPUs (AMD EPYC, AMD EPYC 9755, Intel Xeon).", "CCSD(T) of a molecule or a capped cluster in a triple-zeta basis, with MP2 in a quadruple-zeta one, in our DFT code, 5 runs (19 to 23 atoms): 1,067 to 11,951 s each on 32 vCPUs (AMD EPYC, AMD EPYC 9755, Intel Xeon).", "CCSD(T) of a molecule or a capped cluster in a triple-zeta basis, with MP2 in a quadruple-zeta one, in our DFT code, 2 runs (2 to 4 atoms): 5 s each on 8 vCPUs (AMD EPYC, Intel Xeon)."]}